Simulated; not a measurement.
{"material": "Tl(0001) on VB(111) (CrB structure)", "family": "metal films on borides", "design": {"metal": "Tl(0001)", "substrate": "VB(111)"}, "interface": "Tl(0001) on VB(111) (CrB structure)", "metal_structure": "hcp", "model": "A clean film on a clean face, at 0 K. It is strained to a common cell with at least six of its atoms to a layer, and never to a smaller one or a multiple of that, even where the two lattices match, so it usually meets the face at many different sites. The work of adhesion is the work to part them, or twice the metal's surface energy if that is less. The contact angle follows from it by the Young–Dupré equation.", "method": "r²SCAN+rVV10 with PAW at 450 eV, in the DFT code. The learned potential PET-MAD searched for the face's reconstruction and the film's placing, and DFT relaxed the lowest that it found, with the ceramic's lower half held and the film's outer layers rigid. There is no dipole correction. Each material's crystal and surface energy, and an insulator's band edges, were calculated once beforehand, and aren't among this design's timed runs.", "check_against_measurements": {"summary": "The work of adhesion was compared with published wetting, mostly read at second hand (Samsonov 1973, Passerone 2006 and 2007, and others). Nearly all is of liquid drops, whose works were divided by 0.78, the median ratio of the liquids' measured tensions to the calculated surface energies. On 18 pairs, changes were 1.21 J/m² off, against 1.36 for predicting none. All 18 were calculated to wet fully, though 13 were measured at over 90°, perhaps on oxidised faces. Each value is then twice the metal's surface energy, whatever the substrate. With one disputed pair, Cu on TiB₂, the method is no better than predicting no change. The height is unchecked. Those pairs are all on TiB₂, ZrB₂ and HfB₂, so the other borides are unchecked, as are films of Sb, Bi and compounds.", "properties": {"work of adhesion": {"bar": "missed, with an error in a change of 1.21 J/m² where at most 0.45 was allowed, and 55% of signs right where 80% were needed", "least_change_taken_as_resolved": "1.3 J/m²"}}}, "work_of_adhesion_J_per_m2": 0.94, "work_to_part_J_per_m2": 1.58, "work_to_part_before_sides_relax_J_per_m2": 1.67, "work_to_part_by_PET_MAD_J_per_m2": 1.34, "given_back_as_sides_relax_J_per_m2": {"film": 0.08, "ceramic": 0.02}, "contact_angle_degrees": 0, "metal_surface_energy_J_per_m2": 0.47, "ceramic_surface_energy_mean_of_both_faces_J_per_m2": 3.82, "first_layer_above_highest_ceramic_atom_angstrom": 2.26, "first_layer_to_nearest_ceramic_atom": {"Tl–B": {"least_angstrom": 2.44, "mean_angstrom": 2.75, "film_atoms": 10, "film_atoms_near_the_least": 5, "near_means_within_angstrom": 0.35}, "Tl–V": {"least_angstrom": 2.81, "mean_angstrom": 2.95, "film_atoms": 10, "film_atoms_near_the_least": 9, "near_means_within_angstrom": 0.35}}, "in_the_top_angstrom_of_a_cell_of_the_bare_face": "2 B and 2 V", "area_angstrom2": 104.9, "film_principal_strains": [0.0595, -0.061], "angle_as_laid_between_film_shortest_in_plane_bond_and_face_shortest_repeat_degrees": 19.6, "k_mesh": [4, 2, 1], "crystals": ["VB is indexed in Cmcm, with a = 3.025 Å, b = 7.993 Å, c = 2.954 Å, as DFT relaxed it. It started from the Crystallography Open Database's entry 2107291, which PET-MAD relaxed first."], "structure_relaxed_by_PET_MAD": {"cell_angstrom": [[-5.344, -4.091, 0.0], [9.608, -12.272, 0.0], [0.0, 0.0, 30.695]], "elements": ["B", "B", "B", "B", "B", "B", "V", "V", "V", "V", "V", "V", "V", "V", "V", "V", "V", "V", "B", "B", "B", "B", "B", "B", "B", "B", "B", "B", "B", "B", "V", "V", "V", "V", "V", "V", "V", "V", "V", "V", "V", "V", "B", "B", "B", "B", "B", "B", "B", "B", "B", "B", "B", "B", "V", "V", "V", "V", "V", "V", "V", "V", "V", "V", "V", "V", "B", "B", "B", "B", "B", "B", "B", "B", "B", "B", "B", "B", "V", "V", "V", "V", "V", "V", "V", "V", "V", "V", "V", "V", "B", "B", "B", "B", "B", "B", "B", "B", "B", "B", "B", "B", "V", "V", "V", "V", "V", "V", "V", "V", "V", "V", "V", "V", "B", "B", "B", "B", "B", "B", "Tl", "Tl", "Tl", "Tl", "Tl", "Tl", "Tl", "Tl", "Tl", "Tl", "Tl", "Tl", "Tl", "Tl", "Tl", "Tl", "Tl", "Tl", "Tl", "Tl", "Tl", "Tl", "Tl", "Tl", "Tl", "Tl", "Tl", "Tl", "Tl", "Tl", "Tl", "Tl", "Tl", "Tl", "Tl", "Tl", "Tl", "Tl", "Tl", "Tl"], "positions_angstrom": [[2.163, -8.653, 5.5], [3.233, -4.562, 5.5], [-1.04, -4.562, 5.5], [0.031, -0.472, 5.5], [5.365, -12.743, 5.5], [6.436, -8.653, 5.5], [5.311, -10.585, 5.672], [1.038, -10.585, 5.672], [2.108, -6.495, 5.672], [-2.165, -6.495, 5.672], [-1.094, -2.404, 5.672], [4.24, -14.676, 5.672], [3.243, -12.21, 6.098], [4.313, -8.119, 6.098], [0.04, -8.119, 6.098], [1.111, -4.029, 6.098], [-3.163, -4.029, 6.098], [7.516, -12.21, 6.098], [3.131, -9.995, 6.079], [4.201, -5.905, 6.079], [-0.072, -5.905, 6.079], [0.999, -1.814, 6.079], [6.333, -14.086, 6.079], [7.404, -9.995, 6.079], [2.21, -10.811, 7.49], [3.281, -6.721, 7.49], [-0.992, -6.721, 7.49], [0.078, -2.63, 7.49], [5.413, -14.902, 7.49], [6.484, -10.811, 7.49], [2.1, -8.605, 7.68], [3.17, -4.514, 7.68], [-1.103, -4.514, 7.68], [-0.032, -0.424, 7.68], [5.302, -12.695, 7.68], [6.373, -8.605, 7.68], [4.305, -10.249, 8.067], [0.032, -10.249, 8.067], [1.102, -6.159, 8.067], [-3.171, -6.159, 8.067], [-2.1, -2.068, 8.067], [3.234, -14.34, 8.067], [3.136, -12.125, 8.267], [4.206, -8.035, 8.267], [-0.067, -8.035, 8.267], [1.004, -3.944, 8.267], [-3.27, -3.944, 8.267], [7.409, -12.125, 8.267], [3.268, -8.857, 9.541], [-1.005, -8.857, 9.541], [0.066, -4.767, 9.541], [-4.208, -4.767, 9.541], [6.471, -12.948, 9.541], [2.198, -12.948, 9.541], [2.098, -10.736, 9.714], [3.169, -6.646, 9.714], [-1.104, -6.646, 9.714], [-0.034, -2.555, 9.714], [5.301, -14.827, 9.714], [6.372, -10.736, 9.714], [5.378, -8.287, 10.131], [1.104, -8.288, 10.134], [2.174, -4.198, 10.137], [-2.099, -4.199, 10.137], [8.582, -12.38, 10.127], [4.309, -12.379, 10.128], [4.207, -10.171, 10.293], [-0.067, -10.171, 10.3], [1.004, -6.081, 10.302], [-3.269, -6.082, 10.302], [-2.2, -1.992, 10.297], [3.139, -14.262, 10.294], [3.274, -10.991, 11.59], [4.345, -6.9, 11.6], [0.07, -6.9, 11.603], [1.14, -2.81, 11.602], [-3.133, -2.81, 11.602], [7.549, -10.991, 11.583], [3.179, -8.783, 11.781], [-1.094, -8.783, 11.792], [-0.024, -4.692, 11.793], [-4.297, -4.691, 11.79], [6.381, -12.871, 11.776], [2.11, -12.87, 11.779], [5.385, -10.425, 12.155], [1.112, -10.429, 12.168], [2.182, -6.339, 12.173], [-2.092, -6.334, 12.176], [-1.023, -2.247, 12.162], [4.314, -14.514, 12.167], [5.281, -8.218, 12.354], [1.007, -8.219, 12.358], [2.074, -4.128, 12.366], [-2.199, -4.125, 12.368], [8.482, -12.307, 12.343], [4.209, -12.308, 12.347], [4.382, -9.052, 13.706], [0.112, -9.051, 13.718], [1.171, -4.96, 13.734], [-3.105, -4.953, 13.73], [7.566, -13.131, 13.704], [3.309, -13.13, 13.716], [3.194, -10.918, 13.773], [4.257, -6.84, 13.807], [-0.016, -6.836, 13.809], [1.045, -2.735, 13.8], [-3.235, -2.733, 13.81], [7.456, -10.913, 13.748], [2.201, -8.476, 14.167], [3.265, -4.374, 14.174], [-1.017, -4.363, 14.197], [0.029, -0.266, 14.165], [5.395, -12.547, 14.16], [6.474, -8.479, 14.163], [5.346, -10.389, 14.324], [1.076, -10.385, 14.341], [2.136, -6.285, 14.342], [-2.152, -6.283, 14.347], [-1.08, -2.179, 14.304], [4.252, -14.448, 14.354], [9.157, -25.542, 16.594], [5.886, -20.432, 16.607], [6.418, -23.74, 16.79], [12.08, -23.596, 16.65], [2.504, -15.182, 16.599], [3.094, -18.719, 16.759], [8.663, -18.436, 16.713], [9.239, -21.795, 16.536], [5.299, -13.33, 16.841], [5.915, -16.811, 16.549], [9.044, -23.869, 19.587], [5.758, -18.516, 19.524], [6.078, -22.186, 19.596], [6.346, -25.931, 19.568], [2.447, -13.243, 19.494], [2.742, -16.89, 19.551], [3.09, -20.583, 19.597], [8.732, -20.163, 19.556], [-0.246, -15.252, 19.583], [5.422, -14.898, 19.644], [8.772, -25.758, 22.436], [5.463, -20.44, 22.436], [5.782, -24.121, 22.436], [11.444, -23.712, 22.436], [2.154, -15.122, 22.436], [2.473, -18.804, 22.436], [8.135, -18.395, 22.436], [8.454, -22.076, 22.436], [4.826, -13.077, 22.436], [5.145, -16.758, 22.436], [9.556, -23.849, 25.195], [6.248, -18.531, 25.195], [6.566, -22.212, 25.195], [6.884, -25.894, 25.195], [2.939, -13.213, 25.195], [3.257, -16.895, 25.195], [3.576, -20.576, 25.195], [9.238, -20.167, 25.195], [0.267, -15.258, 25.195], [5.929, -14.85, 25.195]]}, "structure_relaxed_by_DFT": {"cell_angstrom": [[-5.344, -4.091, 0.0], [9.608, -12.272, 0.0], [0.0, 0.0, 30.695]], "elements": ["B", "B", "B", "B", "B", "B", "V", "V", "V", "V", "V", "V", "V", "V", "V", "V", "V", "V", "B", "B", "B", "B", "B", "B", "B", "B", "B", "B", "B", "B", "V", "V", "V", "V", "V", "V", "V", "V", "V", "V", "V", "V", "B", "B", "B", "B", "B", "B", "B", "B", "B", "B", "B", "B", "V", "V", "V", "V", "V", "V", "V", "V", "V", "V", "V", "V", "B", "B", "B", "B", "B", "B", "B", "B", "B", "B", "B", "B", "V", "V", "V", "V", "V", "V", "V", "V", "V", "V", "V", "V", "B", "B", "B", "B", "B", "B", "B", "B", "B", "B", "B", "B", "V", "V", "V", "V", "V", "V", "V", "V", "V", "V", "V", "V", "B", "B", "B", "B", "B", "B", "Tl", "Tl", "Tl", "Tl", "Tl", "Tl", "Tl", "Tl", "Tl", "Tl", "Tl", "Tl", "Tl", "Tl", "Tl", "Tl", "Tl", "Tl", "Tl", "Tl", "Tl", "Tl", "Tl", "Tl", "Tl", "Tl", "Tl", "Tl", "Tl", "Tl", "Tl", "Tl", "Tl", "Tl", "Tl", "Tl", "Tl", "Tl", "Tl", "Tl"], "positions_angstrom": [[2.163, -8.653, 5.5], [3.233, -4.562, 5.5], [-1.04, -4.562, 5.5], [0.031, -0.472, 5.5], [5.365, -12.743, 5.5], [6.436, -8.653, 5.5], [5.311, -10.585, 5.672], [1.038, -10.585, 5.672], [2.108, -6.495, 5.672], [-2.165, -6.495, 5.672], [-1.094, -2.404, 5.672], [4.24, -14.676, 5.672], [3.243, -12.21, 6.098], [4.313, -8.119, 6.098], [0.04, -8.119, 6.098], [1.111, -4.029, 6.098], [-3.163, -4.029, 6.098], [7.516, -12.21, 6.098], [3.131, -9.995, 6.079], [4.201, -5.905, 6.079], [-0.072, -5.905, 6.079], [0.999, -1.814, 6.079], [6.333, -14.086, 6.079], [7.404, -9.995, 6.079], [2.21, -10.811, 7.49], [3.281, -6.721, 7.49], [-0.992, -6.721, 7.49], [0.078, -2.63, 7.49], [5.413, -14.902, 7.49], [6.484, -10.811, 7.49], [2.1, -8.605, 7.68], [3.17, -4.514, 7.68], [-1.103, -4.514, 7.68], [-0.032, -0.424, 7.68], [5.302, -12.695, 7.68], [6.373, -8.605, 7.68], [4.305, -10.249, 8.067], [0.032, -10.249, 8.067], [1.102, -6.159, 8.067], [-3.171, -6.159, 8.067], [-2.1, -2.068, 8.067], [3.234, -14.34, 8.067], [3.136, -12.125, 8.267], [4.206, -8.035, 8.267], [-0.067, -8.035, 8.267], [1.004, -3.944, 8.267], [-3.27, -3.944, 8.267], [7.409, -12.125, 8.267], [3.268, -8.857, 9.541], [-1.005, -8.857, 9.541], [0.066, -4.767, 9.541], [-4.208, -4.767, 9.541], [6.471, -12.948, 9.541], [2.198, -12.948, 9.541], [2.098, -10.736, 9.714], [3.169, -6.646, 9.714], [-1.104, -6.646, 9.714], [-0.034, -2.555, 9.714], [5.301, -14.827, 9.714], [6.372, -10.736, 9.714], [5.38, -8.282, 10.124], [1.107, -8.281, 10.125], [2.177, -4.192, 10.128], [-2.097, -4.192, 10.131], [8.583, -12.374, 10.122], [4.31, -12.373, 10.124], [4.209, -10.166, 10.298], [-0.065, -10.165, 10.3], [1.005, -6.074, 10.303], [-3.268, -6.076, 10.304], [-2.2, -1.986, 10.302], [3.14, -14.256, 10.298], [3.275, -10.989, 11.577], [4.348, -6.898, 11.582], [0.072, -6.898, 11.588], [1.143, -2.81, 11.587], [-3.133, -2.808, 11.589], [7.547, -10.991, 11.57], [3.179, -8.775, 11.766], [-1.096, -8.777, 11.776], [-0.029, -4.688, 11.778], [-4.3, -4.687, 11.779], [6.376, -12.867, 11.767], [2.108, -12.867, 11.768], [5.38, -10.413, 12.155], [1.109, -10.416, 12.158], [2.181, -6.326, 12.16], [-2.094, -6.324, 12.167], [-1.029, -2.237, 12.157], [4.307, -14.504, 12.163], [5.282, -8.212, 12.349], [1.007, -8.21, 12.347], [2.07, -4.122, 12.36], [-2.202, -4.12, 12.364], [8.474, -12.304, 12.341], [4.206, -12.302, 12.349], [4.354, -9.032, 13.71], [0.096, -9.028, 13.728], [1.154, -4.95, 13.739], [-3.126, -4.944, 13.738], [7.539, -13.118, 13.726], [3.279, -13.118, 13.733], [3.186, -10.911, 13.748], [4.257, -6.822, 13.76], [-0.016, -6.825, 13.774], [1.031, -2.728, 13.768], [-3.245, -2.73, 13.776], [7.449, -10.908, 13.726], [2.192, -8.462, 14.17], [3.265, -4.37, 14.174], [-1.028, -4.354, 14.211], [0.017, -0.257, 14.177], [5.378, -12.528, 14.185], [6.463, -8.453, 14.184], [5.336, -10.364, 14.331], [1.071, -10.364, 14.328], [2.145, -6.279, 14.335], [-2.157, -6.279, 14.329], [-1.091, -2.172, 14.307], [4.244, -14.435, 14.352], [9.102, -25.504, 16.582], [5.716, -20.49, 16.435], [6.279, -23.773, 16.765], [12.116, -23.641, 16.569], [2.356, -15.23, 16.557], [3.093, -18.666, 16.742], [8.526, -18.525, 16.676], [9.12, -21.859, 16.505], [5.23, -13.438, 16.86], [5.903, -16.754, 16.472], [9.058, -23.843, 19.453], [5.842, -18.565, 19.31], [6.177, -22.135, 19.45], [6.381, -25.961, 19.426], [2.536, -13.225, 19.362], [2.749, -16.908, 19.482], [3.168, -20.61, 19.479], [8.84, -20.148, 19.511], [-0.159, -15.214, 19.398], [5.484, -14.996, 19.544], [8.752, -25.749, 22.178], [5.443, -20.431, 22.178], [5.762, -24.113, 22.178], [11.424, -23.704, 22.178], [2.135, -15.113, 22.178], [2.453, -18.795, 22.178], [8.115, -18.386, 22.178], [8.434, -22.067, 22.178], [4.807, -13.068, 22.178], [5.125, -16.75, 22.178], [9.537, -23.84, 24.937], [6.228, -18.522, 24.937], [6.546, -22.204, 24.937], [6.865, -25.885, 24.937], [2.919, -13.204, 24.937], [3.238, -16.886, 24.937], [3.556, -20.567, 24.937], [9.218, -20.158, 24.937], [0.247, -15.25, 24.937], [5.91, -14.841, 24.937]]}, "work_of_adhesion_is_capped": "The calculated work to part is larger than the metal's own work of cohesion, so the work of adhesion is the latter. The work to part is the interface's, and a margin of under about 0.1 J/m² doesn't settle which would break first.", "run_times": ["search of a film's placings with PET-MAD (160 atoms): 116 s on 16 vCPUs (AMD EPYC).", "r²SCAN+rVV10 relaxation of a slab, 5 runs (40 to 160 atoms): 44 to 345 s each on 16 vCPUs (AMD EPYC)."]}